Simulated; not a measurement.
{"formula": "CsInVBr6", "space_group": "P312", "property": "effective masses", "method": {"name": "r²SCAN+U+rVV10 without spin–orbit coupling or phonons, as the bare bands' conductivity masses, averaged over each edge's carriers at 300 K", "program": "The DFT code and BoltzTraP2 26.3.1"}, "notes": ["A carrier's mass is the harmonic mean over directions.", "The distance to the next band is the least at one k-point, among the states within 0.1 eV of the edge.", "The masses are averaged over magnetic domains.", "Spin–orbit coupling on its heavy atoms can change the masses markedly.", "The moments are held in their order, which a real crystal may have lost at 300 K. Another order, even of nearly the same energy, can halve or double a heavy mass.", "Values are capped at 50 mₑ. A heavier mass is only rough, and the interpolation's noise can make it far too light.", "These masses can depend strongly on the U, and with the same U two codes differed by a quarter in one of our tests. Real carriers in such a crystal may hop as small polarons, which are left out.", "The remaining notes are on the crystal's structure and ground state.", "In our tests on five chlorides and bromides, the gap in r²SCAN with a U was up to 1.5 eV too narrow.", "r²SCAN+U+rVV10 can choose the wrong magnetic order, or give one to a crystal that really has none."], "caution": "Some of these results are doubtful; see the notes after them.", "structure": {"cell": {"a": 6.834, "c": 8.176}, "sites": [["Cs", "1a", 0, 0, 0], ["In", "1d", "1/3", "2/3", 0.5], ["V", "1f", "2/3", "1/3", 0.5], ["Br", "6l", 0.3644, 0.0056, 0.3137]], "relaxed_in": "r²SCAN+U+rVV10 (U = 1 eV on V)", "starting_structure": "a calculated one from the Alexandria database"}, "values": {"electron_mass_mₑ": 1.0, "electron_masses_by_direction_mₑ": {"in the ab plane": 1.0, "along c": 0.96}, "electron_density_of_states_mass_mₑ": 0.88, "effective_density_of_conduction_states_at_300_K_per_cm3": 2.1e+19, "distance_to_the_next_conduction_band_of_its_spin_eV": 0.16, "hole_mass_mₑ": 20, "hole_masses_by_direction_mₑ": {"in the ab plane": 13, "along c": "over 50"}, "hole_density_of_states_mass_mₑ": 15, "effective_density_of_valence_states_at_300_K_per_cm3": 1.4e+21, "distance_to_the_next_valence_band_of_its_spin_eV": 0.02}, "ground_state": {"method": "r²SCAN+U+rVV10", "program": "dft", "energy_above_hull_meV_per_atom": 46, "magnetic_order": "antiferromagnetic"}, "notes_on_the_results": {"notes": ["Holes: 13.3 mₑ in the ab plane and 270 along c, with a harmonic mean of 19.5. Their density-of-states mass, with all bands and valleys, is 14.9 mₑ. At the edge's own wavevector, the next band of its spin lies 0.10 eV lower. Among the states within 0.1 eV of the edge, that vertical distance falls to about 0.02 eV.", "The magnetic cell is twice as large as the crystal's primitive cell. That folds the bands, so the next band can be the same one, brought from another wavevector.", "A check of the slopes at some points suggests that the interpolation makes the holes about 8% too heavy."], "on_the_method": {"known_error": "We have no test on magnets or on bands as narrow as its holes', whose masses depend strongly on the functional and the U, and whose real carriers often hop as small polarons."}}, "run_times": {"this_property": ["r²SCAN+U+rVV10 single point with band energies, 5 runs (18 atoms, 90 k-points, spin-polarised): from 69 s (bands at 32 k-points) to 5.7 min (bands at 320 k-points) on 16 vCPUs (Intel Xeon), summing to 14 min.", "BoltzTraP2, band interpolation and Boltzmann transport (18 atoms, 10 bands, 191 irreducible k-points): 3 s on 4 vCPUs (Intel Xeon).", "Together these used 3.9 vCPU-hours."]}}